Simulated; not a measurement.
{"formula": "BaMg2ZnGa", "space_group": "I4mm", "property": "orbital make-up of the electronic states", "method": {"name": "r²SCAN, with Löwdin's projections of the states", "program": "our DFT code", "known_error": "In our tests on 61 crystals, our DFT code and VASP agreed within 0.05 eV on a centre and 1 point on a share nine times in ten, but another choice of orbitals often changes a share by 10 to 60% of itself, and typically moves a centre by 0.1 eV, or by 0.3 for an early metal's d and 0.7 for a metal's p."}, "notes": ["Our DFT code projects the states on free atoms' orbitals, made orthogonal by Löwdin's method, and our own script averages over energy, so counts and shares are approximate.", "A shell's centre is the mean energy of the middle 80% of its filled states, over all its element's atoms, and its marks are the means around their 10% and 90% points. Its count includes its share of the bonds, so a formally empty shell has one too.", "In our tests against measurement (in arXiv:1505.05245 and arXiv:2007.11150), r²SCAN put the d states of Zn and Cd 1.6 to 3.2 eV too high.", "Energies are from the Fermi level, and states are counted down to −17 eV. A shell may have gaps between its marks, so its centre is a mean and needn't be a level. Weight in a distant band can pull a mark far out, and the centre too.", "Densities of states are of both spins, and are converged to about 5%, except beside narrow peaks and in dips. Those at the Fermi level are averaged over about 0.1 eV, so beside a steep edge they take in its tail.", "The rest of the states lies in shells that aren't named, such as most elements' outer s, or in no orbital, as between the atoms. Most metals' empty p shells aren't projected on, so their neighbours' counts and shares take in part of that weight.", "The empty d shell of Ba is projected on for the shares, and not for the counts.", "The d shell of Ba is wide enough to take in part of the neighbours' states, so its weight at the Fermi level can be too high.", "These states are calculated without spin–orbit coupling, which would split Ba 5p."], "structure": {"cell": {"a": 4.752, "c": 11.457}, "sites": [["Ba", "2a", 0, 0, 0], ["Mg", "4b", 0, 0.5, 0.2448], ["Zn", "2a", 0, 0, 0.3898], ["Ga", "2a", 0, 0, 0.6119]], "relaxed_in": "r²SCAN", "starting_structure": "a calculated one from the Open Quantum Materials Database"}, "values": {"filled_shells": {"Ba 5p": {"electrons_per_atom": 6.0, "centre_eV": -13.59, "lower_mark_eV": -13.7, "upper_mark_eV": -13.5}, "Zn 3d": {"electrons_per_atom": 10.0, "centre_eV": -7.21, "lower_mark_eV": -7.3, "upper_mark_eV": -7.1}, "Ga 4s": {"electrons_per_atom": 1.7, "centre_eV": -5.85, "lower_mark_eV": -7.4, "upper_mark_eV": -2.4}, "Ga 4p": {"electrons_per_atom": 3.7, "centre_eV": -1.41, "lower_mark_eV": -3.9, "upper_mark_eV": -0.3}}, "states_at_the_fermi_level_per_eV_per_atom": 0.54, "mean_states_per_eV_per_atom_in_ranges_from_the_fermi_level": {"−1.5 to 0 eV": 0.56, "−0.3 to 0 eV": 0.67, "0 to 0.3 eV": 0.48, "0 to 1.5 eV": 0.39}, "shares_at_the_fermi_level_percent": {"Ba 5d": 36, "Ga 4p": 28, "Ga 4s": 2, "the rest": 34}, "states_at_the_fermi_level_per_eV_per_atom_of_its_element": {"Ba 5d": 0.97, "Zn 3d": 0.007, "Ga 4s": 0.043, "Ga 4p": 0.77}}, "ground_state": {"method": "r²SCAN", "program": "our DFT code", "energy_above_hull_meV_per_atom": 17, "magnetic_order": "none"}, "notes_on_the_results": {"notes": ["Within 1.5 eV of the Fermi level the density of states, per eV and atom and averaged over about 0.1 eV, is highest (1.01) at −0.35 eV. It stays above half of that from −0.78 to +0.08 eV. Within 1.5 eV of the Fermi level it is lowest (0.23) at +1.20 eV."]}, "run_times": {"this_property": ["Our DFT code, r²SCAN single point with density of states, 2 runs (5 atoms, 8×8×8 k-mesh, 15×15×15 k-mesh for the density of states): 55 to 67 s each on 4 vCPUs (AMD EPYC).", "Of these, the runs added for the analysis of the shells (methods run: r²SCAN) used 3.7 vCPU-minutes.", "Of these, the runs added for the analysis of the Fermi level (methods run: r²SCAN) used 4.5 vCPU-minutes.", "A calculation may also rest on runs that weren't added for it."]}}